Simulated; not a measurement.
{"material": "amorphous Hf₆₇Zr₃₃ oxide", "family": "optical oxide films and glasses", "design": {"base": "Hf", "second": "Zr", "second_percent": 33, "third": null, "third_percent": 0, "fourth": null, "fourth_percent": 0}, "nominal_atomic_percent": {"Hf": 22.33, "O": 66.67, "Zr": 11.0}, "method": "One cell of this glass, which learned potentials quenched from the melt and DFT then relaxed. One cell's values scatter about the glass's. Springs kept the hot anions from pairing. So fast a quench leaves more disorder than a real glass has, and the composition may really crystallise or unmix. VASP then calculated the cells in r²SCAN+rVV10 at one k-point, without spin. A cell counts as relaxed if no force is over 0.15 eV/Å. A learned potential proposes how the ions follow a strain or a field, and directions in which it slides are pinned. That can leave one cell's modulus a fifth too high. The moduli are Voigt's averages, an upper bound. Neighbours are counted within 1.32 times the cation's usual distance to its three nearest anions, and their means are over the cations. The mean bond length averages each kind of bond's median. The formation energy is from the elements' crystals and molecules, whose runs had their own cutoff and k-meshes, with no correction. The electrons' responses are plain r²SCAN's. The spectrum is of independent electrons on a finer mesh, with the empty bands raised by HSE06's shift. Tauc's line is fitted where α is 30,000 to 200,000 per cm, and no gap is given where it ends well below the cells' lowest transitions. The index is at 633 nm, from ε∞ in a finite field, with that spectrum's dispersion.", "check_against_measurements": {"summary": "Against measurements on dense films and bulk glasses of oxides and oxynitrides, this method's mean error, and its root-mean-square error in a change, were: density 1% low and 5% (45 cases); Young's modulus 18% low and 21% (29 cases); index 1% high and 3% (34 cases); dielectric constant κ 3% low and 37% (76 cases); Tauc gap 13% low and 23% (31 cases, and 1 with no value). Over amorphous materials of all sorts, they were 1% high and 2% for 50 bond lengths, and 1% high and 13% for 53 coordination numbers. No formation energy or thermal conductivity was compared.", "properties": {"density": {"bar": "met", "least_change_taken_as_resolved": "12%"}, "Young's modulus": {"bar": "missed, with an error in a change of 21% (23% among films), against a bar of 11% and 64% for predicting no change", "least_change_taken_as_resolved": "26%"}, "refractive index": {"bar": "missed, with an error in a change of 4.1% among films, against a bar of 3.5% and 19% for predicting no change", "least_change_taken_as_resolved": "7%"}, "dielectric constant κ": {"bar": "missed, with an error in a change of 37% (45% among films), against a bar of 15% and 90% for predicting no change", "least_change_taken_as_resolved": "57%"}, "Tauc gap": {"bar": "missed, with an error in a change of 23%, against a bar of 9% and 39% for predicting no change", "least_change_taken_as_resolved": "26%"}, "mean bond length": {"bar": "missed, with an error in a change of 2.7% among films, against a bar of 2% and 22% for predicting no change", "least_change_taken_as_resolved": "4%"}, "mean coordination number": {"bar": "missed, with an error in a change of 13% (15% among films), against a bar of 10% and 69% for predicting no change", "least_change_taken_as_resolved": "17%"}}}, "known_limit": "In the comparison with measurements, five of nine films with much La or Zr had a calculated κ of 1.6 to 1.8 times the measured one, though two of LaLuO₃ had a third too little. So a rise in κ that comes from adding either may not be real.", "atoms_in_the_cell": {"Hf": 22, "O": 66, "Zr": 11}, "density_g_per_cm3": 8.317, "youngs_modulus_gpa": 153.301, "mean_coordination": 6.576, "mean_bond_length_angstrom": 2.107, "formation_energy_ev_per_atom": -3.697, "static_dielectric_constant": 22.163, "refractive_index": 2.15, "tauc_gap_ev": 5.056, "bulk_modulus_gpa": 148.058, "shear_modulus_gpa": 57.744, "electronic_dielectric_constant": 4.475, "hse06_gap_between_levels_at_gamma_ev": 5.055, "failures": [], "structure_from_the_learned_potential": {"cubic_cell_side_angstrom": 10.625, "positions_angstrom": {"Hf": [[8.034, 6.048, 4.942], [9.247, 2.014, 1.656], [5.872, 9.429, 8.036], [0.974, 5.182, 8.746], [9.111, 10.251, 10.207], [2.704, 2.647, 2.88], [5.919, 3.642, 3.003], [8.947, 9.93, 3.327], [2.369, 8.204, 6.62], [0.506, 7.342, 3.501], [8.025, 6.327, 8.302], [3.582, 6.375, 2.978], [5.257, 8.337, 4.927], [0.966, 0.113, 7.918], [10.442, 4.549, 2.691], [3.619, 10.578, 10.189], [10.453, 7.566, 0.132], [1.373, 4.928, 5.446], [1.511, 2.492, 10.581], [6.262, 0.388, 2.43], [9.282, 2.51, 8.114], [3.231, 7.574, 9.76]], "O": [[4.986, 2.232, 5.977], [10.431, 6.413, 1.82], [4.81, 0.793, 8.602], [7.637, 8.373, 7.849], [7.205, 7.888, 5.208], [2.73, 0.948, 6.588], [10.019, 5.522, 4.43], [6.83, 4.299, 4.622], [8.712, 2.99, 6.158], [2.488, 0.763, 3.713], [0.519, 9.138, 6.763], [3.764, 6.44, 0.95], [2.617, 9.099, 0.564], [1.676, 5.511, 3.296], [2.272, 1.241, 9.142], [3.137, 3.407, 1.001], [4.819, 1.903, 3.225], [7.21, 9.066, 2.528], [5.017, 9.957, 3.602], [7.062, 2.534, 1.704], [9.236, 4.095, 1.1], [7.214, 10.263, 9.434], [10.387, 0.774, 3.091], [2.586, 9.257, 8.447], [0.127, 3.424, 9.398], [6.693, 5.616, 6.751], [5.961, 4.97, 1.45], [8.096, 4.293, 8.603], [2.487, 6.521, 7.826], [1.164, 3.174, 4.371], [4.807, 7.864, 7.125], [9.26, 10.557, 5.374], [1.554, 6.516, 10.238], [0.167, 9.229, 9.662], [1.316, 6.992, 5.399], [9.604, 0.442, 8.369], [7.941, 6.242, 2.893], [10.581, 1.077, 0.308], [5.095, 3.91, 7.792], [7.645, 0.862, 3.746], [8.37, 2.176, 10.135], [3.986, 4.324, 3.305], [4.034, 6.57, 5.13], [7.269, 6.229, 10.273], [0.284, 1.791, 6.864], [5.735, 3.353, 10.116], [9.134, 6.716, 6.601], [5.241, 0.574, 0.619], [9.244, 3.093, 3.453], [5.36, 7.304, 3.032], [3.006, 4.237, 6.419], [9.889, 6.328, 9.214], [5.686, 10.102, 6.15], [3.345, 9.26, 5.337], [7.219, 1.896, 7.857], [0.261, 4.654, 7.007], [4.824, 8.903, 9.75], [8.31, 0.236, 1.375], [0.036, 8.995, 2.129], [2.575, 0.997, 1.153], [2.343, 8.142, 3.052], [8.61, 8.324, 0.344], [0.847, 2.999, 1.842], [4.568, 6.122, 9.157], [2.67, 3.89, 9.199], [9.55, 8.234, 4.385]], "Zr": [[9.993, 1.879, 4.963], [4.293, 4.681, 10.583], [9.06, 8.767, 6.348], [1.793, 10.042, 2.252], [4.462, 5.745, 7.087], [6.972, 7.266, 1.619], [6.446, 1.468, 9.768], [3.527, 2.515, 7.567], [7.541, 4.235, 0.072], [6.648, 3.339, 6.584], [4.15, 0.567, 5.068]]}}, "structure_relaxed_by_dft": {"cubic_cell_side_angstrom": 10.612, "positions_angstrom": {"Hf": [[8.039, 6.05, 4.94], [9.243, 2.006, 1.665], [5.854, 9.412, 8.026], [0.966, 5.175, 8.739], [9.092, 10.241, 10.194], [2.708, 2.644, 2.868], [5.914, 3.645, 2.993], [8.935, 9.902, 3.319], [2.368, 8.193, 6.619], [0.493, 7.338, 3.502], [8.011, 6.313, 8.29], [3.561, 6.375, 2.975], [5.253, 8.331, 4.904], [0.967, 0.105, 7.92], [10.43, 4.545, 2.685], [3.616, 10.563, 10.184], [10.432, 7.548, 0.133], [1.364, 4.93, 5.442], [1.511, 2.491, 10.568], [6.263, 0.396, 2.421], [9.279, 2.511, 8.098], [3.224, 7.565, 9.753]], "O": [[4.983, 2.228, 5.963], [10.426, 6.406, 1.815], [4.8, 0.776, 8.591], [7.619, 8.349, 7.857], [7.194, 7.882, 5.222], [2.719, 0.942, 6.585], [10.016, 5.527, 4.426], [6.826, 4.302, 4.604], [8.702, 2.997, 6.143], [2.48, 0.764, 3.705], [0.524, 9.133, 6.754], [3.765, 6.437, 0.949], [2.609, 9.091, 0.569], [1.669, 5.513, 3.293], [2.272, 1.237, 9.134], [3.134, 3.408, 0.993], [4.822, 1.904, 3.212], [7.197, 9.061, 2.548], [5.016, 9.953, 3.598], [7.059, 2.538, 1.698], [9.235, 4.082, 1.093], [7.202, 10.246, 9.415], [10.382, 0.767, 3.09], [2.586, 9.252, 8.443], [0.119, 3.411, 9.385], [6.69, 5.608, 6.741], [5.966, 4.98, 1.445], [8.093, 4.278, 8.585], [2.467, 6.516, 7.823], [1.167, 3.184, 4.356], [4.781, 7.855, 7.119], [9.237, 10.534, 5.362], [1.548, 6.507, 10.234], [0.167, 9.215, 9.662], [1.329, 6.987, 5.383], [9.593, 0.438, 8.356], [7.942, 6.25, 2.896], [10.576, 1.067, 0.315], [5.089, 3.901, 7.789], [7.665, 0.886, 3.724], [8.366, 2.156, 10.117], [3.977, 4.323, 3.289], [4.034, 6.561, 5.111], [7.264, 6.213, 10.252], [0.278, 1.781, 6.845], [5.735, 3.347, 10.112], [9.133, 6.713, 6.602], [5.25, 0.564, 0.616], [9.237, 3.096, 3.449], [5.348, 7.303, 3.025], [2.997, 4.24, 6.423], [9.874, 6.314, 9.204], [5.678, 10.094, 6.143], [3.352, 9.244, 5.328], [7.218, 1.888, 7.837], [0.252, 4.635, 7.002], [4.818, 8.887, 9.745], [8.294, 0.229, 1.369], [0.013, 8.979, 2.144], [2.581, 1.004, 1.149], [2.333, 8.14, 3.047], [8.589, 8.307, 0.356], [0.849, 2.998, 1.837], [4.553, 6.111, 9.138], [2.66, 3.886, 9.192], [9.523, 8.211, 4.395]], "Zr": [[9.975, 1.871, 4.951], [4.298, 4.675, 10.569], [9.043, 8.765, 6.358], [1.775, 10.042, 2.251], [4.458, 5.738, 7.072], [6.953, 7.255, 1.612], [6.437, 1.462, 9.738], [3.518, 2.517, 7.557], [7.547, 4.213, 0.067], [6.645, 3.332, 6.567], [4.141, 0.563, 5.063]]}}, "run_times": ["melt and quench on the learned potential PET-MAD-S 1.6 (with VASP's single points, to correct its pressure), 6 runs (99 to 102 atoms): 6,567 to 11,478 s each on 4 vCPUs (AMD EPYC).", "r²SCAN+rVV10 relaxation in VASP, 6 runs (99 to 102 atoms): 400 to 1,282 s each on 16 vCPUs (AMD EPYC, Intel Xeon).", "r²SCAN response to a field in VASP, 4 runs (99 to 102 atoms): 1,386 to 2,286 s each on 16 vCPUs (AMD EPYC).", "r²SCAN+rVV10 force constants in VASP, 4 runs (99 to 102 atoms): 801 to 1,277 s each on 16 vCPUs (AMD EPYC).", "r²SCAN+rVV10 elastic constants in VASP, 6 runs (99 to 102 atoms): 949 to 1,501 s each on 16 vCPUs (AMD EPYC, Intel Xeon).", "HSE06 levels in VASP, 4 runs (99 to 102 atoms): 182 to 296 s each on 16 vCPUs (AMD EPYC, Intel Xeon).", "r²SCAN optical spectrum in VASP, 4 runs (99 to 102 atoms): 614 to 939 s each on 16 vCPUs (AMD EPYC)."]}